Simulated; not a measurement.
{"material": "Pt₃Sn(111) on Pd-ended PdCoO₂(0001) (delafossite structure)", "family": "metal films on metallic oxides", "design": {"metal": "Pt3Sn(111)", "substrate": "PdCoO2(0001):Pd"}, "interface": "Pt₃Sn(111) on Pd-ended PdCoO₂(0001) (delafossite structure)", "metal_structure": "L1₂", "model": "A clean film on a clean face, at 0 K. It is strained to a common cell with at least six of its atoms to a layer, and never to a smaller one or a multiple of that, even where the two lattices match, so it usually meets the face at many different sites. The work of adhesion is the work to part them, or twice the metal's surface energy if that is less. The contact angle follows from it by the Young–Dupré equation.", "method": "r²SCAN+rVV10 with PAW at 450 eV, in the DFT code. The learned potential PET-MAD searched for the face's reconstruction and the film's placing, and DFT relaxed the lowest that it found, with the ceramic's lower half held and the film's outer layers rigid. There is no dipole correction. Each material's crystal and surface energy, and an insulator's band edges, were calculated once beforehand, and aren't among this design's timed runs.", "check_against_measurements": {"summary": "No measurement of wetting was found for these crystals, so the values are unchecked. On insulating oxides and halides, the same method's changes were 0.73 J/m² off, against 0.84 for predicting none.", "properties": {}}, "warnings": ["This face's ending names its highest atoms, or an ionic crystal's highest cation, which needn't make up its whole outer plane.", "The film is perfectly ordered, and none of its elements is let gather at a face. Its contact angle is only formal."], "caution": "Some of these results are doubtful; see the notes after them.", "work_of_adhesion_J_per_m2": 3.42, "work_to_part_J_per_m2": 4.09, "work_to_part_before_sides_relax_J_per_m2": 4.18, "work_to_part_by_PET_MAD_J_per_m2": 3.34, "contact_angle_degrees": 0, "metal_surface_energy_J_per_m2": 1.71, "ceramic_surface_energy_mean_of_both_faces_J_per_m2": 2.5, "first_layer_above_highest_ceramic_atom_angstrom": 2.26, "first_layer_to_nearest_ceramic_atom": {"Pt–Pd": {"least_angstrom": 2.53, "mean_angstrom": 2.64}, "Pt–O": {"least_angstrom": 4.56, "mean_angstrom": 4.57}, "Pt–Co": {"least_angstrom": 5.29, "mean_angstrom": 5.48}, "Sn–Pd": {"least_angstrom": 2.55, "mean_angstrom": 2.55}, "Sn–O": {"least_angstrom": 4.47, "mean_angstrom": 4.48}, "Sn–Co": {"least_angstrom": 5.37, "mean_angstrom": 5.38}}, "in_the_top_angstrom_of_a_cell_of_the_bare_face": "1 Pd", "area_angstrom2": 89.1, "film_principal_strains": [0.033, 0.0329], "angle_as_laid_between_film_shortest_in_plane_bond_and_face_shortest_repeat_degrees": 16.1, "k_mesh": [3, 3, 1], "crystals": ["PdCoO₂ is indexed in R-3m, with a = 2.814 Å, c = 17.721 Å, as DFT relaxed it. It started from the Materials Project's entry mp-18919, which PET-MAD relaxed first.", "Pt₃Sn is indexed in Pm-3m, with a = 4.010 Å, as DFT relaxed it. It started from the Crystallography Open Database's entry 1523555, which PET-MAD relaxed first."], "structure_relaxed_by_PET_MAD": {"cell_angstrom": [[-9.848, 2.437, 0.0], [-7.034, -7.31, 0.0], [0.0, 0.0, 29.994]], "elements": ["Pd", "Pd", "Pd", "Pd", "Pd", "Pd", "Pd", "Pd", "Pd", "Pd", "Pd", "Pd", "Pd", "O", "O", "O", "O", "O", "O", "O", "O", "O", "O", "O", "O", "O", "Co", "Co", "Co", "Co", "Co", "Co", "Co", "Co", "Co", "Co", "Co", "Co", "Co", "O", "O", "O", "O", "O", "O", "O", "O", "O", "O", "O", "O", "O", "Pd", "Pd", "Pd", "Pd", "Pd", "Pd", "Pd", "Pd", "Pd", "Pd", "Pd", "Pd", "Pd", "O", "O", "O", "O", "O", "O", "O", "O", "O", "O", "O", "O", "O", "Co", "Co", "Co", "Co", "Co", "Co", "Co", "Co", "Co", "Co", "Co", "Co", "Co", "O", "O", "O", "O", "O", "O", "O", "O", "O", "O", "O", "O", "O", "Pt", "Pt", "Pt", "Pt", "Pt", "Pt", "Pt", "Pt", "Pt", "Sn", "Sn", "Sn", "Pt", "Pt", "Pt", "Pt", "Pt", "Pt", "Pt", "Pt", "Pt", "Sn", "Sn", "Sn", "Pt", "Pt", "Pt", "Pt", "Pt", "Pt", "Pt", "Pt", "Pt", "Sn", "Sn", "Sn", "Pt", "Pt", "Pt", "Pt", "Pt", "Pt", "Pt", "Pt", "Pt", "Sn", "Sn", "Sn"], "positions_angstrom": [[-12.562, -5.688, 15.39], [-11.266, -3.244, 15.395], [-9.854, -0.762, 15.349], [-9.828, -5.694, 15.352], [-8.508, -3.138, 15.38], [-6.986, -0.768, 15.301], [-7.068, -5.665, 15.393], [-5.7, -3.217, 15.297], [-4.221, -0.878, 15.301], [-14.115, -3.264, 15.352], [-12.728, -0.908, 15.384], [-1.41, -0.821, 15.402], [-8.435, 1.641, 15.392], [-12.66, -5.689, 13.266], [-11.261, -3.242, 13.285], [-9.853, -0.797, 13.272], [-9.848, -5.683, 13.274], [-8.444, -3.233, 13.263], [-7.03, -0.798, 13.244], [-7.052, -5.67, 13.282], [-5.647, -3.242, 13.242], [-4.222, -0.822, 13.244], [-14.08, -3.248, 13.272], [-12.677, -0.808, 13.266], [-1.415, -0.819, 13.284], [-8.432, 1.635, 13.282], [-14.072, -4.87, 12.322], [-12.669, -2.435, 12.323], [-11.264, 0.005, 12.323], [-11.258, -4.868, 12.324], [-9.858, -2.428, 12.322], [-8.447, 0.013, 12.318], [-8.448, -4.865, 12.322], [-7.046, -2.428, 12.301], [-5.628, 0.006, 12.303], [-5.641, -4.873, 12.318], [-4.228, -2.438, 12.302], [-2.814, 0.001, 12.32], [-9.855, 2.442, 12.335], [-7.038, 0.821, 11.353], [-12.662, -4.059, 11.359], [-11.265, -1.62, 11.36], [-4.214, 0.821, 11.354], [-9.854, -4.051, 11.359], [-8.456, -1.611, 11.353], [-8.441, -6.494, 11.362], [-7.044, -4.059, 11.352], [-5.632, -1.62, 11.344], [-15.484, -4.062, 11.362], [-4.228, -4.069, 11.353], [-2.815, -1.621, 11.353], [-9.855, 0.823, 11.362], [-7.034, 0.812, 9.357], [-12.662, -4.061, 9.357], [-11.255, -1.624, 9.357], [-4.22, 0.812, 9.357], [-9.848, -4.061, 9.357], [-8.441, -1.624, 9.357], [-8.441, -6.498, 9.357], [-7.034, -4.061, 9.357], [-5.627, -1.624, 9.357], [-15.475, -4.061, 9.357], [-4.221, -4.061, 9.357], [-2.814, -1.624, 9.357], [-9.848, 0.812, 9.357], [-7.028, 0.807, 7.378], [-12.656, -4.067, 7.378], [-11.249, -1.63, 7.378], [-4.215, 0.807, 7.378], [-9.842, -4.067, 7.378], [-8.435, -1.63, 7.378], [-8.435, -6.504, 7.378], [-7.028, -4.067, 7.378], [-5.622, -1.63, 7.378], [-15.469, -4.067, 7.378], [-4.215, -4.067, 7.378], [-2.808, -1.63, 7.378], [-9.842, 0.807, 7.378], [-12.655, -5.692, 6.389], [-11.248, -3.255, 6.389], [-9.841, -0.819, 6.389], [-9.841, -5.692, 6.389], [-8.434, -3.255, 6.389], [-7.027, -0.819, 6.389], [-7.027, -5.692, 6.389], [-5.62, -3.255, 6.389], [-4.214, -0.819, 6.389], [-14.061, -3.255, 6.389], [-12.655, -0.819, 6.389], [-1.4, -0.819, 6.389], [-8.434, 1.618, 6.389], [-14.061, -4.88, 5.5], [-12.655, -2.443, 5.5], [-11.248, -0.006, 5.5], [-11.248, -4.88, 5.5], [-9.841, -2.443, 5.5], [-8.434, -0.006, 5.5], [-8.434, -4.88, 5.5], [-7.027, -2.443, 5.5], [-5.62, -0.006, 5.5], [-5.62, -4.88, 5.5], [-4.213, -2.443, 5.5], [-2.807, -0.006, 5.5], [-9.841, 2.43, 5.5], [-16.55, -6.545, 17.671], [-20.869, -2.423, 17.666], [-22.042, -8.043, 17.798], [-16.986, -9.461, 17.666], [-21.387, -5.199, 17.785], [-15.587, -3.642, 17.678], [-24.177, -6.061, 17.803], [-18.565, -4.275, 17.676], [-12.854, -2.574, 17.667], [-19.274, -7.076, 17.624], [-13.768, -5.721, 17.638], [-17.678, -1.651, 17.64], [-19.662, -5.604, 19.946], [-14.012, -4.009, 19.905], [-25.346, -7.257, 19.994], [-20.422, -8.458, 19.984], [-14.856, -6.801, 19.946], [-19.044, -2.713, 19.897], [-17.661, -7.719, 19.898], [-21.839, -3.598, 19.984], [-16.212, -2.034, 19.952], [-22.53, -6.429, 19.949], [-16.904, -4.815, 19.854], [-11.28, -3.187, 19.868], [-18.784, -8.877, 22.179], [-23.004, -4.815, 22.179], [-17.377, -3.191, 22.179], [-18.08, -6.034, 22.179], [-12.453, -4.409, 22.179], [-23.708, -7.658, 22.179], [-20.894, -6.846, 22.179], [-15.267, -5.222, 22.179], [-19.487, -1.16, 22.179], [-15.97, -8.064, 22.179], [-20.191, -4.003, 22.179], [-14.563, -2.378, 22.179], [-16.439, -6.44, 24.494], [-20.66, -2.379, 24.494], [-22.067, -8.064, 24.494], [-17.143, -9.283, 24.494], [-21.363, -5.222, 24.494], [-15.736, -3.597, 24.494], [-24.177, -6.034, 24.494], [-18.549, -4.409, 24.494], [-12.922, -2.785, 24.494], [-19.253, -7.252, 24.494], [-13.626, -5.628, 24.494], [-17.846, -1.566, 24.494]]}, "structure_relaxed_by_DFT": {"cell_angstrom": [[-9.848, 2.437, 0.0], [-7.034, -7.31, 0.0], [0.0, 0.0, 29.994]], "elements": ["Pd", "Pd", "Pd", "Pd", "Pd", "Pd", "Pd", "Pd", "Pd", "Pd", "Pd", "Pd", "Pd", "O", "O", "O", "O", "O", "O", "O", "O", "O", "O", "O", "O", "O", "Co", "Co", "Co", "Co", "Co", "Co", "Co", "Co", "Co", "Co", "Co", "Co", "Co", "O", "O", "O", "O", "O", "O", "O", "O", "O", "O", "O", "O", "O", "Pd", "Pd", "Pd", "Pd", "Pd", "Pd", "Pd", "Pd", "Pd", "Pd", "Pd", "Pd", "Pd", "O", "O", "O", "O", "O", "O", "O", "O", "O", "O", "O", "O", "O", "Co", "Co", "Co", "Co", "Co", "Co", "Co", "Co", "Co", "Co", "Co", "Co", "Co", "O", "O", "O", "O", "O", "O", "O", "O", "O", "O", "O", "O", "O", "Pt", "Pt", "Pt", "Pt", "Pt", "Pt", "Pt", "Pt", "Pt", "Sn", "Sn", "Sn", "Pt", "Pt", "Pt", "Pt", "Pt", "Pt", "Pt", "Pt", "Pt", "Sn", "Sn", "Sn", "Pt", "Pt", "Pt", "Pt", "Pt", "Pt", "Pt", "Pt", "Pt", "Sn", "Sn", "Sn", "Pt", "Pt", "Pt", "Pt", "Pt", "Pt", "Pt", "Pt", "Pt", "Sn", "Sn", "Sn"], "positions_angstrom": [[-12.568, -5.65, 15.355], [-11.27, -3.23, 15.41], [-9.832, -0.754, 15.339], [-9.841, -5.703, 15.34], [-8.525, -3.146, 15.354], [-7.001, -0.778, 15.303], [-7.081, -5.66, 15.389], [-5.67, -3.194, 15.302], [-4.233, -0.836, 15.302], [-14.125, -3.226, 15.345], [-12.703, -0.894, 15.352], [-1.396, -0.819, 15.39], [-8.434, 1.673, 15.387], [-12.664, -5.686, 13.267], [-11.259, -3.237, 13.296], [-9.852, -0.789, 13.281], [-9.843, -5.68, 13.282], [-8.437, -3.232, 13.266], [-7.032, -0.793, 13.243], [-7.05, -5.665, 13.288], [-5.642, -3.238, 13.243], [-4.219, -0.812, 13.244], [-14.082, -3.243, 13.282], [-12.675, -0.797, 13.266], [-1.413, -0.816, 13.289], [-8.43, 1.642, 13.288], [-14.071, -4.867, 12.318], [-12.666, -2.431, 12.322], [-11.262, 0.012, 12.318], [-11.255, -4.861, 12.322], [-9.856, -2.424, 12.322], [-8.442, 0.017, 12.316], [-8.442, -4.86, 12.318], [-7.042, -2.425, 12.296], [-5.627, 0.012, 12.297], [-5.638, -4.865, 12.316], [-4.224, -2.431, 12.297], [-2.813, 0.005, 12.316], [-9.851, 2.447, 12.332], [-7.04, 0.827, 11.347], [-12.66, -4.054, 11.357], [-11.263, -1.618, 11.357], [-4.213, 0.827, 11.349], [-9.853, -4.046, 11.357], [-8.455, -1.608, 11.349], [-8.438, -6.49, 11.359], [-7.041, -4.057, 11.347], [-5.631, -1.615, 11.339], [-15.483, -4.057, 11.359], [-4.225, -4.064, 11.349], [-2.812, -1.615, 11.347], [-9.854, 0.828, 11.359], [-7.034, 0.812, 9.357], [-12.662, -4.061, 9.357], [-11.255, -1.624, 9.357], [-4.22, 0.812, 9.357], [-9.848, -4.061, 9.357], [-8.441, -1.624, 9.357], [-8.441, -6.498, 9.357], [-7.034, -4.061, 9.357], [-5.627, -1.624, 9.357], [-15.475, -4.061, 9.357], [-4.221, -4.061, 9.357], [-2.814, -1.624, 9.357], [-9.848, 0.812, 9.357], [-7.028, 0.807, 7.378], [-12.656, -4.067, 7.378], [-11.249, -1.63, 7.378], [-4.215, 0.807, 7.378], [-9.842, -4.067, 7.378], [-8.435, -1.63, 7.378], [-8.435, -6.504, 7.378], [-7.028, -4.067, 7.378], [-5.622, -1.63, 7.378], [-15.469, -4.067, 7.378], [-4.215, -4.067, 7.378], [-2.808, -1.63, 7.378], [-9.842, 0.807, 7.378], [-12.655, -5.692, 6.389], [-11.248, -3.255, 6.389], [-9.841, -0.819, 6.389], [-9.841, -5.692, 6.389], [-8.434, -3.255, 6.389], [-7.027, -0.819, 6.389], [-7.027, -5.692, 6.389], [-5.62, -3.255, 6.389], [-4.214, -0.819, 6.389], [-14.061, -3.255, 6.389], [-12.655, -0.819, 6.389], [-1.4, -0.819, 6.389], [-8.434, 1.618, 6.389], [-14.061, -4.88, 5.5], [-12.655, -2.443, 5.5], [-11.248, -0.006, 5.5], [-11.248, -4.88, 5.5], [-9.841, -2.443, 5.5], [-8.434, -0.006, 5.5], [-8.434, -4.88, 5.5], [-7.027, -2.443, 5.5], [-5.62, -0.006, 5.5], [-5.62, -4.88, 5.5], [-4.213, -2.443, 5.5], [-2.807, -0.006, 5.5], [-9.841, 2.43, 5.5], [-16.54, -6.522, 17.647], [-20.958, -2.471, 17.613], [-22.108, -8.077, 17.798], [-16.917, -9.535, 17.611], [-21.347, -5.28, 17.796], [-15.628, -3.684, 17.656], [-24.142, -6.02, 17.797], [-18.534, -4.307, 17.649], [-12.835, -2.503, 17.618], [-19.261, -7.093, 17.605], [-13.768, -5.731, 17.609], [-17.684, -1.673, 17.608], [-19.622, -5.59, 19.926], [-13.955, -4.029, 19.817], [-25.325, -7.232, 19.965], [-20.461, -8.471, 19.963], [-14.887, -6.797, 19.925], [-19.066, -2.675, 19.813], [-17.693, -7.779, 19.81], [-21.816, -3.643, 19.961], [-16.21, -2.093, 19.929], [-22.534, -6.453, 19.966], [-16.907, -4.833, 19.875], [-11.275, -3.204, 19.839], [-18.782, -8.884, 22.133], [-23.002, -4.822, 22.133], [-17.375, -3.198, 22.133], [-18.078, -6.041, 22.133], [-12.451, -4.416, 22.133], [-23.706, -7.665, 22.133], [-20.892, -6.853, 22.133], [-15.264, -5.229, 22.133], [-19.485, -1.167, 22.133], [-15.968, -8.071, 22.133], [-20.188, -4.01, 22.133], [-14.561, -2.386, 22.133], [-16.437, -6.447, 24.448], [-20.657, -2.386, 24.448], [-22.064, -8.071, 24.448], [-17.14, -9.29, 24.448], [-21.361, -5.229, 24.448], [-15.733, -3.604, 24.448], [-24.174, -6.041, 24.448], [-18.547, -4.416, 24.448], [-12.92, -2.792, 24.448], [-19.251, -7.259, 24.448], [-13.623, -5.635, 24.448], [-17.844, -1.573, 24.448]]}, "work_of_adhesion_is_capped": "The calculated work to part is larger than the metal's own work of cohesion, so the work of adhesion is the latter. The work to part is the interface's, and a margin of under about 0.1 J/m² doesn't settle which would break first.", "notes_on_the_results": {"known_limit": "The work to part is the strained film's, while the metal's surface energy is the unstrained one. The contact angle, the cap on the work of adhesion and any interface energy therefore mix the two, and may be biased where the strain changes the film's area by over 5%, as it does in this cell. The size of that bias wasn't calculated. There is no Hubbard U, and no spin unless the metal is a magnet, so the oxide's metal ions at the cut face may be poorly described. "}, "run_times": ["search of a film's placings with PET-MAD (152 atoms): 49 s on 16 vCPUs (AMD EPYC).", "r²SCAN+rVV10 relaxation of a slab, 5 runs (48 to 152 atoms): 49 to 463 s each on 16 vCPUs (AMD EPYC)."]}